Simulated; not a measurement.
{"formula": "Sc4AuCBi", "space_group": "Cmcm", "property": "optical response and colour of a metal", "method": {"name": "r²SCAN", "program": "dft", "known_error": "In our tests on 21 metals, its reflectance near 633 nm missed the measured one by 4 percentage points in the median, but by 19 to 28 in copper, TiN and AuAl₂, and in an earlier test by 38 in VN."}, "notes": ["The spectrum is that of independent particles, without local fields or spin–orbit coupling. The free electrons' damping isn't calculated, but taken as 0.1 eV. The transitions between bands are smeared by 0.1 eV, and their lifetimes, which would smooth peaks and dips, are left out.", "A reflectance is a flat surface's at normal incidence, and the colour is that of its mirror reflection in daylight. They and ε are means over polarisations. The film is free-standing and has that mean ε, and the sunlight is AM1.5G. The sphere is far smaller than the wavelength, and a value for a range is a mean over photon energy. The dip is the lowest clear local minimum from 390 to 750 nm, and its place is only rough.", "The lowest plasmon is taken as the first energy at which ε₁ rises through zero with an ε₂ under 2, or under 5 if that zero is sharp. The strongest peak of energy loss can lie far higher. Over 8 eV ε₁ often grazes zero, so the plasmon can be many eV wide, and another zero could have counted. Its energy hasn't been tested against measurement."], "structure": {"cell": {"a": 6.348, "b": 14.342, "c": 6.315}, "sites": [["Sc", "4c", 0, 0.08, 0.25], ["Sc", "4c", 0, 0.4021, 0.25], ["Sc", "8d", 0.25, 0.25, 0], ["Au", "4c", 0, 0.884, 0.25], ["C", "4c", 0, 0.2469, 0.25], ["Bi", "4c", 0, 0.6056, 0.25]], "relaxed_in": "r²SCAN", "starting_structure": "a calculated one from the Alexandria database"}, "values": {"unscreened_plasma_energy_of_free_electrons_eV": 1.6, "least_unscreened_plasma_energy_over_polarisations_eV": 1.53, "polarisation_of_plasmon_and_onset": "along a", "lowest_plasmon_eV": 13.89, "interband_onset_eV": null, "reflectance_percent": {"450 nm": 41, "550 nm": 45, "633 nm": 41, "650 nm": 40}, "permittivity_at_633_nm": {"ε1": 9.4, "ε2": 12}, "dip_in_reflectance": {"wavelength_nm": 440, "reflectance_percent": 39}, "interband_ε2": {"0.5 eV": 36, "0.75 eV": 30, "1 eV": 20, "1.25 eV": 17, "1.5 eV": 14, "2 eV": 13, "3 eV": 13, "5 eV": 8.2}, "colour_CIELAB": {"L*": 73, "a*": -5, "b*": 3, "C*": 6}, "sunlight_absorbed_by_an_opaque_piece_percent": 54, "daylight_through_a_10_nm_film_percent": 29, "width_of_hyperbolic_range_eV": 0.0, "absorption_of_a_small_sphere_in_water_um2_per_um3": {"400 to 700 nm": 14, "700 to 1350 nm": 6.3}, "mean_interband_ε2_from_800_to_2500_nm": 23}, "ground_state": {"method": "r²SCAN", "program": "dft", "energy_above_hull_meV_per_atom": 45, "magnetic_order": "none"}, "notes_on_the_results": {"notes": ["The free electrons' plasma energy is 1.60 eV (1.7 along a, 1.5 along b and 1.5 along c). The plasmon is given for light polarised along a, where the crystal conducts best. That polarisation's ε₁ first rises through zero at 0.46 eV, but with an ε₂ of 30 that is too damped to count as a plasmon. The lowest zero that is sharp, or has little loss, is the plasmon at 13.89 eV.", "Up to 8 eV, the mean ε₂ of the transitions between bands has a local peak of 16 at 2.4 eV. For light polarised along a, the ε₂ of the transitions between bands is already over 1 at 0.3 eV, the lowest energy that is looked at, so no onset is given. A clear window, in which it stays under 1 just above the plasmon, is looked for only where the plasmon lies under 5 eV.", "At 633 nm, depending on the polarisation, it reflects 39% along a, 40% along b and 43% along c, a contrast of 5 points by the unrounded values.", "The absorption of a small sphere of it in water has no strong, clear peak between 0.5 and 5 eV, but rises to 63 μm² per μm³ by 5 eV. The sphere's plasmon needs ε₁ near −3.5 and a small ε₂.", "From 3.15 eV to 3.66 eV, ε₁ is negative for one polarisation and positive for another, and that is the widest of several such stretches. But to count as hyperbolic it has to be larger in size than ε₂ in both, and no such range is 0.05 eV wide. Within that stretch it comes nearest at 3.24 eV, where ε is 4.0 + 11i along a, −1.6 + 15i along b and 4.9 + 9.0i along c."]}, "run_times": {"this_property": ["r²SCAN single point with independent-particle optics (14 atoms, 200 k-points, 100-point k-mesh for the optics, 206 bands, k·p interpolation between the k-points): 2.6 min on 4 vCPUs (Intel Xeon)."]}}